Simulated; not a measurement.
{"formula": "AlN", "space_group": "Fm-3m", "property": "point defect", "of": {"defect": "N on Al's site"}, "method": {"name": "HSE06 supercell at one k-point, with the atoms held where r²SCAN left them after a search in PBEsol, and corrected for its size", "program": "VASP 6.6.1, with our DFT code for the band gap and the permittivities, and pydefect 0.10.1 for the correction", "known_error": "This sort of defect wasn't checked systematically, but donors' levels deeper than 0.1 eV were 0.3 eV from measured ones on average, and anion vacancies' 0.5 eV."}, "notes": ["The remaining notes are on the crystal's structure and ground state.", "A real form can lie above another if it is made at high pressure or temperature. DFT can also misrank two forms, as r²SCAN puts rutile above anatase, and hcp Co above bcc.", "The gap in r²SCAN is typically 20 to 30% too narrow, by our tests."], "caution": "Some of these results are doubtful; see the notes after them.", "values": {"host_band_gap_eV": 6.06, "stable_charges": [2, 1, 0, -2, -3, -4], "transition_levels": [{"charges": "+2/+1", "above_valence_band_eV": 0.56, "below_conduction_band_eV": 5.49}, {"charges": "+1/0", "above_valence_band_eV": 1.3, "below_conduction_band_eV": 4.76}, {"charges": "0/-2", "above_valence_band_eV": 1.73, "below_conduction_band_eV": 4.33}, {"charges": "-2/-3", "above_valence_band_eV": 2.89, "below_conduction_band_eV": 3.17}, {"charges": "-3/-4", "above_valence_band_eV": 4.08, "below_conduction_band_eV": 1.98}]}, "structure": {"cell": {"a": 4.038}, "sites": [["Al", "4a", 0, 0, 0], ["N", "4b", 0.5, 0.5, 0.5]], "relaxed_in": "r²SCAN", "starting_structure": "a calculated one from the Materials Project"}, "ground_state": {"method": "r²SCAN", "program": "our DFT code", "energy_above_hull_meV_per_atom": 169, "magnetic_order": "none"}, "notes_on_the_results": {"notes": ["Charges from +2 to −4 were calculated, in a supercell of 78 atoms whose images lie 9.5 Å apart. There, at one mean-value k-point, away from Γ, VASP relaxed 27 defect structures with PBEsol, and then, with r²SCAN, the best at each charge that the defect held. A relaxation stops, often at its first step in the second functional, once it is predicted to gain under 4 meV more in the first or 8 meV in the second, and that gain is counted. One that runs out of steps may have up to 50 meV left. The size correction (after Kumagai and Oba) uses a static permittivity of 17.9.", "VASP then ran HSE06 on seven of the defect's structures and on the perfect cell, with the atoms held. Those are the states that were stable in r²SCAN or might become so, and the hybrid hasn't tested any other charge. The valence-band top is the perfect cell's highest level, moved by r²SCAN's step from its k-point to the true top, and the gap of 6.1 eV is HSE06's by our DFT code.", "As the Fermi level rises through the gap, the defect's charge goes from +2 to +1, then 0, then −2, then −3, then −4. (+2/+1) lies 0.56 eV above the valence-band top and 5.49 eV below the conduction-band bottom. (+1/0) lies 1.30 eV above the valence-band top and 4.76 eV below the conduction-band bottom. (0/−2) lies 1.73 eV above the valence-band top and 4.33 eV below the conduction-band bottom. It takes more than one electron at once (negative U), and there the charge −1 lies 0.49 eV higher. (−2/−3) lies 2.89 eV above the valence-band top and 3.17 eV below the conduction-band bottom. (−3/−4) lies 4.08 eV above the valence-band top and 1.98 eV below the conduction-band bottom.", "Counting from the valence-band top, the study from r²SCAN's energies, in the same gap, has (+2/+1) at 0.73 eV; (+1/0) at 1.29 eV; (0/−2) at 1.79 eV; (−2/−3) at 3.02 eV; (−3/−4) at 4.26 eV.", "At a charge of +2, it has 3 N at 1.36 Å, where Al had 6 N at 2.02 Å (of which 3 N are now 2.74 Å away), and lies 0.8 Å off the site. At a charge of +1, with one unpaired electron and 53% of the atoms' spin on one N, it has 3 N at 1.43 Å, where Al had 6 N at 2.02 Å (of which 3 N are now 2.65 Å away), and lies 0.7 Å off the site. At a charge of 0, it has 3 N at 1.55 Å, where Al had 6 N at 2.02 Å (of which 3 N are now 2.55 Å away), and lies 0.6 Å off the site. At a charge of −2, it has 1 N at 1.23 Å, where Al had 6 N at 2.02 Å (of which 5 N are now 2.65 to 4.12 Å away), and lies 2.0 Å off the site. At a charge of −3, with one unpaired electron and 81% of the atoms' spin on two N, it has 1 N at 1.32 Å, where Al had 6 N at 2.02 Å (of which 5 N are now 2.83 to 4.36 Å away), and lies 2.3 Å off the site, and one N atom has moved 0.7 Å off its site.", "At a charge of +2, HSE06 leaves a force of 1.3 eV/Å, net of any in the perfect cell, on an atom, so that state might gain up to some tenths of an eV by relaxing.", "At a charge of −2 and −3 it has moved so far that it is really an interstitial beside a vacancy. Only the nearest neighbours are listed, so longer bonds may be left out.", "HSE06 often makes so wide a gap too narrow, by a few tenths of an eV or, in the widest, by over 2 eV, so levels may lie further from one edge or both than is given, and one just inside the true gap may be missed.", "The remaining notes are on the crystal's structure and ground state.", "The crystal lies 169 meV per atom above another structure of this formula, a measured one (COD 9008860) in space group P6_3mc."]}, "run_times": {"this_property": ["Our DFT code, r²SCAN single point (2 atoms, 8×8×8 k-mesh): 4 s on 4 vCPUs (Intel Xeon).", "Our DFT code, HSE06 single point with band energies (2 atoms, 7×7×7 k-mesh, bands at 1 k-point): 4 s on 16 vCPUs (AMD EPYC).", "Our DFT code, r²SCAN single point with band energies (2 atoms, 10×10×10 k-mesh, bands at 4 k-points): 2 s on 4 vCPUs (AMD EPYC).", "Our DFT code, r²SCAN DFPT Γ-point phonons, permittivity and Born charges with their ground state (2 atoms, 8×8×8 k-mesh, further k-points of its own for the field's response): 5 s on 4 vCPUs (AMD EPYC).", "pydefect, finite-size charge corrections, 34 runs: 2 to 3 s each on 4 vCPUs, summing to 86 s.", "Its runs, timed or not, include those on the perfect crystal, and the semilocal search for the defect's structures."]}}